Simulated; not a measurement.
{"formula": "ScPd", "space_group": "Cmcm", "property": "orbital make-up of the electronic states", "method": {"name": "r²SCAN, with Löwdin's projections of the states", "program": "our DFT code", "known_error": "In our tests on 61 crystals, our DFT code and VASP agreed within 0.05 eV on a centre and 1 point on a share nine times in ten, but another choice of orbitals often changes a share by 10 to 60% of itself, and typically moves a centre by 0.1 eV, or by 0.3 for an early metal's d and 0.7 for a metal's p."}, "notes": ["Our DFT code projects the states on free atoms' orbitals, made orthogonal by Löwdin's method, and our own script averages over energy, so counts and shares are approximate.", "A shell's centre is the mean energy of the middle 80% of its filled states, over all its element's atoms, and its marks are the means around their 10% and 90% points. Its count includes its share of the bonds, so a formally empty shell has one too.", "Energies are from the Fermi level, and states are counted down to −12 eV, or −17 for Sc 3d. A shell may have gaps between its marks, so its centre is a mean and needn't be a level. Weight in a distant band can pull a mark far out, and the centre too.", "Densities of states are of both spins, and are converged to about 5%, except beside narrow peaks and in dips. Those at the Fermi level are averaged over about 0.1 eV, so beside a steep edge they take in its tail.", "The rest of the states lies in shells that aren't named, such as most elements' outer s, or in no orbital, as between the atoms. Most metals' empty p shells aren't projected on, so their neighbours' counts and shares take in part of that weight.", "The d shell of Sc is wide enough to take in part of the neighbours' states, so its weight in the filled states and at the Fermi level can be too high."], "structure": {"cell": {"a": 3.36, "b": 9.853, "c": 4.489}, "sites": [["Sc", "4c", 0, 0.1374, 0.25], ["Pd", "4c", 0, 0.4107, 0.25]], "relaxed_in": "r²SCAN", "starting_structure": "a guess, made by putting other elements into another crystal's structure, and relaxing or resizing it with learned potentials"}, "values": {"filled_shells": {"Sc 3d": {"electrons_per_atom": 1.7, "centre_eV": -2.16, "lower_mark_eV": -4.5, "upper_mark_eV": -0.2}, "Pd 4d": {"electrons_per_atom": 9.3, "centre_eV": -3.61, "lower_mark_eV": -4.6, "upper_mark_eV": -2.5}}, "states_at_the_fermi_level_per_eV_per_atom": 0.67, "mean_states_per_eV_per_atom_in_ranges_from_the_fermi_level": {"−1.5 to 0 eV": 0.49, "−0.3 to 0 eV": 0.7, "0 to 0.3 eV": 0.64, "0 to 1.5 eV": 0.84}, "shares_at_the_fermi_level_percent": {"Sc 3d": 62, "Pd 4d": 8, "the rest": 30}, "states_at_the_fermi_level_per_eV_per_atom_of_its_element": {"Sc 3d": 0.82, "Pd 4d": 0.11}}, "ground_state": {"method": "r²SCAN", "program": "our DFT code", "energy_above_hull_meV_per_atom": 35, "magnetic_order": "none"}, "notes_on_the_results": {"notes": ["Within 1.5 eV of the Fermi level the density of states, per eV and atom and averaged over about 0.1 eV, is highest (1.43) at +1.25 eV. Within 1.5 eV of the Fermi level it is lowest (0.22) at −0.80 eV.", "The remaining notes are on the crystal's structure and ground state.", "The crystal lies 35 meV per atom above another structure of this formula, a measured one (COD 1523179) in space group Pm-3m."]}, "run_times": {"this_property": ["Our DFT code, r²SCAN single point with density of states (4 atoms, 968 k-points, 6,615-point k-mesh for the density of states): 13 s on 16 vCPUs (Intel Xeon)."]}}